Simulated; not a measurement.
{"formula": "K4CaNp3O12", "space_group": "Im-3m", "property": "relaxed structure and formation energy", "method": {"name": "r²SCAN", "program": "dft", "known_error": "On compounds of Pa to Cm in our tests, with or without rVV10, it missed over 50 measured formation enthalpies by 0.07 to 0.08 eV per atom and 147 volumes by 2.2% on average."}, "notes": ["A learned potential took the relaxation's first steps, and DFT finished it. No distortion of lower symmetry was looked for, except any that an order of spins or orbitals brings, so the crystal may be unstable against one.", "The values with spin–orbit coupling rest on a further run, with no atom moved and the spins started along c. All the others leave it out. With Pa to Cm we haven't tested the coupling's effect on the formation energy against measurement, and it can differ much between functionals and between programs.", "The hull is built from a list of measured and predicted phases of these elements, in the same method. Most of those were relaxed by a learned potential and then loosely by DFT, which in a few left the potential's cell as it was.", "In our tests the cohesive energies of Th to Cm missed by up to 1 eV per atom.", "A label such as O1 counts that element's sites, in the structure's order.", "The formation energy is relative to bcc K, fcc Ca, α-Np and O₂ molecules.", "Our list of phases has no other structure of this formula, so none was compared.", "A partly filled 5f shell has several states in r²SCAN, and a calculation can end in one that is up to 0.1 eV per atom above the lowest, with another gap and another ranking of the magnetic orders.", "The moments on neptunium are the spins alone, without the orbital moment, which opposes the spin and is usually as large or larger. The real moments on neptunium, and their order, may be quite different, or they may vanish.", "Neptunium has no stable isotope, so this crystal is radioactive.", "With spin–orbit coupling a gap in r²SCAN is usually too narrow, so it needn't be nearer the real one than the gap without.", "r²SCAN can choose the wrong magnetic order, or give one to a crystal that really has none."], "caution": "Some of these results are doubtful; see the notes after them.", "structure": {"cell": {"a": 8.535}, "sites": [["K", "8c", 0.25, 0.25, 0.25], ["Ca", "2a", 0, 0, 0], ["Np", "6b", 0, 0.5, 0.5], ["O", "12d", 0.25, 0, 0.5], ["O", "12e", 0.2742, 0, 0]], "relaxed_in": "r²SCAN", "before_relaxation": {"source": "a calculated one from the Alexandria database", "space_group": "Im-3m", "cell": {"a": 8.618}, "sites": [["K", "8c", 0.25, 0.25, 0.25], ["Ca", "2a", 0, 0, 0], ["Np", "6b", 0, 0.5, 0.5], ["O", "12d", 0.25, 0, 0.5], ["O", "12e", 0.2741, 0, 0]]}}, "values": {"formation_energy_eV_per_atom": -2.917, "energy_above_hull_meV_per_atom": 0, "cohesive_energy_eV_per_atom": 5.55, "band_gap_eV": 1.72, "density_g_per_cm3": 5.87, "volume_Å3_per_atom": 15.54, "magnetic_order": "antiferromagnetic", "kind_of_order_is_decided_in_this_method": true, "net_moment_μB_per_formula_unit": 0.0, "formation_energy_with_spin_orbit_eV_per_atom": -2.954, "band_gap_with_spin_orbit_eV": 1.2, "dimensions_of_bonding": 3, "is_polar": false, "nearest_neighbours_Å": {"Np–O": 1.93, "Ca–O": 2.34, "K–O": 3.02}, "neighbours": {"K": "12 O at 3.02 Å [KO₁₂ cuboctahedron]", "Ca": "6 O at 2.34 Å [CaO₆ octahedron]", "Np": "6 O (2 at 1.93 and 4 at 2.13 Å) [NpO₆ octahedron, uneven bonds]", "O1": "2 Np at 2.13 Å (180° apart) and 4 K at 3.02 Å", "O2": "1 Np at 1.93 Å, 1 Ca at 2.34 Å and 4 K at 3.02 Å"}, "shortest_distances_of_other_pairs_Å": {"K–Ca": 3.7, "K–Np": 3.7}, "lowest_mixture_of_other_formulas": [{"formula": "K2NpO4", "space_group": "I4/mmm", "share_of_atoms": 0.467, "formation_energy_eV_per_atom": -2.722, "structure_is_from": "the Materials Project"}, {"formula": "K2Np2O7", "space_group": "Imma", "share_of_atoms": 0.367, "formation_energy_eV_per_atom": -2.895, "structure_is_from": "Alexandria"}, {"formula": "Ca3NpO6", "space_group": "R-3", "share_of_atoms": 0.167, "formation_energy_eV_per_atom": -3.33, "structure_is_by_analogy": true}], "energy_above_that_mixture_meV_per_atom": -30}, "notes_on_the_results": {"notes": ["Through its 6 O, Ca shares corners with 6 Np. Through its 6 O, Np shares corners with 2 Ca and 4 Np (Np–O–Np 180°). That count leaves out K.", "The relaxed crystal is itself among the listed phases, one built by analogy with a form of K₄CaU₃O₁₂.", "Whether the band gap is direct is left open, since the calculated cell, of 40 atoms, is nearly 8 copies of a smaller one, whose bands it folds together. r²SCAN puts the filled 5f levels of neptunium too high and the empty ones too low, so the real gap may be much wider than r²SCAN's, as it was by 1.5 to 2 eV in our tests of three dioxides.", "Its band edges weren't searched for again with spin–orbit coupling, so its gap with that may be too wide."]}, "run_times": {"relaxation_and_ground_state": ["The learned potential PET-OMat, first guess at the structure, which DFT may not use (20 atoms): 14 s on 4 vCPUs (AMD EPYC).", "r²SCAN single point, 9 runs: from 14 s (20 atoms, 3×3×3 k-mesh, light settings) to 2.3 min (20 atoms, 108 k-points, spin-polarised) on 4 vCPUs (Intel Xeon), summing to 9.1 min.", "r²SCAN single point, 5 runs (spin-polarised): from 21 s (20 atoms, 3×3×3 k-mesh, light settings) to 60 s (40 atoms, 16 k-points, light settings) on 16 vCPUs (Intel Xeon), summing to 3.3 min.", "r²SCAN relaxation (20 atoms, 3×3×3 k-mesh, spin-polarised, 4 steps): 73 s on 4 vCPUs (Intel Xeon).", "r²SCAN single point with band energies, 3 runs (40 atoms, spin-polarised): from 55 s (3×3×3 k-mesh, bands at 10 k-points) to 83 s (54 k-points, bands at 27 k-points) on 16 vCPUs (Intel Xeon), summing to 3.6 min.", "r²SCAN+SOC single point with band energies (40 atoms, 3×3×3 k-mesh, bands at 10 k-points): 11 min on 16 vCPUs (Intel Xeon).", "Together these used 5.6 vCPU-hours."]}}